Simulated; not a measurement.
{"formula": "Au6ZnGe2", "space_group": "C2/m", "property": "optical response and colour of a metal", "method": {"name": "r²SCAN", "program": "dft", "known_error": "In our tests on 21 metals, its reflectance near 633 nm missed the measured one by 4 percentage points in the median, but by 19 to 28 in copper, TiN and AuAl₂, and in an earlier test by 38 in VN."}, "notes": ["The spectrum is that of independent particles, without local fields or spin–orbit coupling. The free electrons' damping isn't calculated, but taken as 0.1 eV. The transitions between bands are smeared by 0.1 eV, and their lifetimes, which would smooth peaks and dips, are left out.", "A reflectance is a flat surface's at normal incidence, and the colour is that of its mirror reflection in daylight. They and ε are means over polarisations. The film is free-standing and has that mean ε, and the sunlight is AM1.5G. The sphere is far smaller than the wavelength, and a value for a range is a mean over photon energy.", "r²SCAN puts the filled d bands of Au too high, so any transitions from them begin too low, in a true metal by some tenths of an eV.", "The lowest plasmon is taken as the first energy at which ε₁ rises through zero with an ε₂ under 2, or under 5 if that zero is sharp."], "values": {"unscreened_plasma_energy_of_free_electrons_eV": 6.12, "least_unscreened_plasma_energy_over_polarisations_eV": 5.8, "polarisation_of_plasmon_and_onset": "none, as they are those of the mean ε", "lowest_plasmon_eV": null, "interband_onset_eV": null, "reflectance_percent": {"450 nm": 65, "550 nm": 70, "633 nm": 71, "650 nm": 72}, "permittivity_at_633_nm": {"ε1": -16, "ε2": 22}, "interband_ε2": {"0.5 eV": 78, "0.75 eV": 60, "1 eV": 50, "1.25 eV": 36, "1.5 eV": 32, "2 eV": 21, "3 eV": 10, "5 eV": 5.3}, "plasmonic_quality_−ε1/ε2_at_633_nm": 0.71, "colour_CIELAB": {"L*": 87, "a*": 0, "b*": 4, "C*": 4}, "sunlight_absorbed_by_an_opaque_piece_percent": 28, "daylight_through_a_10_nm_film_percent": 21, "width_of_hyperbolic_range_eV": 0.0, "absorption_of_a_small_sphere_in_water_um2_per_um3": {"400 to 700 nm": 15, "700 to 1350 nm": 3.2}, "mean_interband_ε2_from_800_to_2500_nm": 50}, "structure": {"cell": {"a": 11.574, "b": 4.738, "c": 7.495, "beta": 127.41}, "sites": [["Au", "4i", 0.1589, 0, 0.8439], ["Au", "4i", 0.3111, 0, 0.3448], ["Au", "4i", 0.4734, 0, 0.1549], ["Zn", "2a", 0, 0, 0], ["Ge", "4i", 0.137, 0, 0.4626]], "relaxed_in": "r²SCAN", "starting_structure": "a calculated one from the Alexandria database"}, "ground_state": {"method": "r²SCAN", "program": "dft", "energy_above_hull_meV_per_atom": 101, "magnetic_order": "none"}, "notes_on_the_results": {"notes": ["The free electrons' plasma energy is 6.12 eV (6.4 along b, 6.1 at 25° from a and 5.8 at 62° from c). The mean ε₁ first rises through zero at 10.99 eV, but with an ε₂ of 2.0 that is too damped to count as a plasmon. With such a loss a zero counts only if its width is under a fifth of its energy, and this one's width is more than that energy. The mean ε has no plasmon up to 22 eV.", "The mean ε₂ of the transitions between bands is already over 1 at 0.3 eV, the lowest energy that is looked at, so no onset is given.", "At 633 nm, depending on the polarisation, the reflectance runs from 68 to 75%, a contrast of 6 points by the unrounded values.", "The absorption of a small sphere of it in water has no strong, clear peak between 0.5 and 5 eV, but rises to 95 μm² per μm³ by 5 eV. The sphere's plasmon needs ε₁ near −3.5 and a small ε₂."]}, "run_times": {"this_property": ["r²SCAN single point with independent-particle optics (9 atoms, 360 k-points, 128 bands, k·p interpolation between the k-points): 2.6 min on 4 vCPUs (AMD EPYC)."]}}